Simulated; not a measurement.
{"formula": "K3Sm3HfS8", "space_group": "R-3m", "property": "refractive index and optical absorption", "method": {"name": "r²SCAN+rVV10 by independent particles, moved to HSE06's gap, without excitons, local fields, phonons or spin–orbit coupling", "program": "our DFT code", "known_error": "We have no test with 4f electrons held in the core, and in our tests on 54 other crystals with direct gaps over 1.2 eV, it missed the refractive index measured below the gap by 3% on average."}, "notes": ["The 4f electrons of Sm are held in the core, so every transition from or to them is missing, and the real crystal can absorb light below these onsets.", "The onsets share the error of HSE06's gap. In our tests on six semiconductors with 4f electrons in the core, HSE06's gap was narrower than the measured one, mostly an edge of absorption, by 0.35 eV on average and by up to 0.6.", "The remaining notes are on the crystal's structure and ground state.", "Sm is calculated as trivalent, with its 4f electrons held in the core, so their moment and levels are left out. Its PAW file is pslibrary's, regenerated with an added f projector that was set by agreement with VASP.", "Sm's empty 4f level may really lie below the conduction band, and narrow the gap.", "The gap in r²SCAN+rVV10 is usually too narrow, unless a real 4f level lies inside it.", "The ground state's values with spin–orbit coupling are our DFT code's without it, plus the changes that VASP finds in r²SCAN, since our DFT code can't add it with our PAW files that hold 4f electrons in the core."], "values": {"refractive_index_at_long_wavelengths": 2.21, "electronic_permittivity": 4.88, "refractive_index_at_589_nm": 2.34, "refractive_index_at_589_nm_by_polarisation": {"across c": 2.41, "along c": 2.19}, "birefringence_at_long_wavelengths": 0.164, "birefringence_at_589_nm": 0.213, "abbe_number": 12, "onset_of_direct_absorption_at_1_per_μm_eV": 3.41, "onset_above_band_gap_eV": 0.63, "onset_of_direct_absorption_at_10_per_μm_eV": 3.68, "direct_absorption_at_589_nm_per_μm": 0, "efficiency_of_an_ideal_solar_cell_0.5_μm_thick_by_direct_absorption_percent": 2.1}, "structure": {"cell": {"a": 8.016, "c": 22.155}, "sites": [["K", "9d", 0.5, 0, 0.5], ["Sm", "9e", 0.5, 0, 0], ["Hf", "3a", 0, 0, 0], ["S", "6c", 0, 0, 0.2638], ["S", "18h", 0.1544, 0.8456, 0.0653]], "relaxed_in": "r²SCAN+rVV10", "starting_structure": "a calculated one from the Alexandria database"}, "ground_state": {"method": "r²SCAN+rVV10", "program": "our DFT code", "energy_above_hull_meV_per_atom": 16, "magnetic_order_without_4f_moments": "none"}, "notes_on_the_results": {"notes": ["Every transition is moved up by 0.58 eV, which makes the least direct gap 2.79 eV, as in HSE06. That is also its band gap.", "The transition across r²SCAN+rVV10's least direct gap, at Γ, is weak: its Kane energy 2|p|²/m is 0.03 eV, as a mean over polarisations (0.05 across c and 0.00 along c). That is summed over the 2 transitions within about 0.03 eV of the lowest. The first transition at that point whose mean Kane energy is 1 eV or more lies 0.64 eV higher.", "Direct absorption that is under 1 per μm, but can still matter in a thick piece, begins at the least direct gap of 2.79 eV.", "Some polarisation reaches 1 per μm at 3.40 eV, and at 3.60 eV all of them do, a spread of 0.20 eV. By axis, it is first reached at 3.40 eV across c and 3.60 eV along c.", "Up to 10 eV, the mean ε₂, smoothed by 0.1 eV, has peaks of 8.1 at 4.1 eV and 7.9 at 7.1 eV.", "Sunlight (AM1.5G) offers 3.2 mA/cm² above the band gap of 2.79 eV, of which a film 500 nm thick on a mirror, with no reflection at its front, absorbs 0.9. With only the radiative loss of a perfect absorber with that gap, a film's efficiency would be 2.1%.", "Spin–orbit coupling, which is left out, narrows the least direct gap by an estimated 0.06 eV, and may move the onsets by as much. The Abbe number would be lower, with the edge so near to blue light."]}, "run_times": {"this_property": ["Our DFT code, HSE06 single point with band energies (15 atoms, 25 k-points, bands at 3 k-points): 97 s on 16 vCPUs (Intel Xeon).", "Our DFT code, r²SCAN+rVV10 single point with independent-particle optics (15 atoms, 50 k-points, 161 bands, k·p interpolation between the k-points): 97 s on 4 vCPUs (Intel Xeon).", "Our DFT code, r²SCAN+rVV10 single point with independent-particle optics (15 atoms, 50 k-points, 1 k-point for the optics, 48 empty bands): 50 s on 4 vCPUs (Intel Xeon).", "Together these used 36 vCPU-minutes."]}}